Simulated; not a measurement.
{"formula": "Cu3TaTe4", "space_group": "P-43m", "property": "point defect", "of": {"defect": "Cu vacancy"}, "method": {"name": "HSE06 supercell at one k-point, with the atoms held where r²SCAN+rVV10 left them after a search in PBEsol, and corrected for its size", "program": "VASP 6.6.1, with our DFT code for the band gap and the permittivities, and pydefect 0.10.1 for the correction", "known_error": "This sort of defect wasn't checked systematically, but donors' levels deeper than 0.1 eV were 0.3 eV from measured ones on average, and anion vacancies' 0.5 eV."}, "notes": ["Charges from +1 to −1 were calculated, in a supercell of 48 atoms whose images lie 10.2 Å apart. There, at one mean-value k-point, away from Γ, VASP relaxed six defect structures with PBEsol, and then, with r²SCAN+rVV10, the best at each charge that the defect held. A relaxation stops, often at its first step in the second functional, once it is predicted to gain under 4 meV more in the first or 8 meV in the second, and that gain is counted. One that runs out of steps may have up to 50 meV left. The size correction (after Kumagai and Oba) uses a static permittivity of 9.2.", "The remaining notes are on the crystal's structure and ground state.", "r²SCAN+rVV10 puts Cu's and Ag's filled d levels too high, so such a compound's gap is typically 0.6 to 1.1 eV too narrow, and can close."], "caution": "Some of these results are doubtful; see the notes after them.", "values": {"host_band_gap_eV": 1.72, "stable_charges": [0, -1], "transition_levels": [{"charges": "0/-1", "above_valence_band_eV": null, "below_conduction_band_eV": null}]}, "structure": {"cell": {"a": 5.903}, "sites": [["Cu", "3c", 0, 0.5, 0.5], ["Ta", "1b", 0.5, 0.5, 0.5], ["Te", "4e", 0.2409, 0.2409, 0.2409]], "relaxed_in": "r²SCAN+rVV10", "starting_structure": "a calculated one from the Materials Project"}, "ground_state": {"method": "r²SCAN+rVV10", "program": "our DFT code", "energy_above_hull_meV_per_atom": 0, "magnetic_order": "none"}, "notes_on_the_results": {"notes": ["VASP then ran HSE06 on three of the defect's structures and on the perfect cell, with the atoms held. Those are the states that were stable in r²SCAN or might become so, and the hybrid hasn't tested any other charge. The valence-band top is the perfect cell's highest level, moved by r²SCAN's step from its k-point to the true top, and the gap of 1.7 eV is HSE06's by our DFT code. These values leave out spin–orbit coupling, which narrows the ground state's gap by 0.09 eV.", "A carrier is widely spread in the hybrid. In so small a cell its exchange with itself and the size correction then make its level too deep, so that isn't settled. In our tests such acceptors came out 0.15 to 0.35 eV deeper than measured.", "As the Fermi level rises through the gap, the defect's charge goes from 0 to −1. (0/−1) isn't settled, and came out 0.23 eV above the valence-band top and 1.49 eV below the conduction-band bottom. No positive state was found to be stable in the gap (though the crossing (+1/0) lies only 0.05 eV inside the valence band).", "Counting from the valence-band top, the study from r²SCAN+rVV10's energies, in the same gap, has (0/−1) shallow, about 0.098 eV from the valence-band top by a hydrogen-like model.", "At a charge of −1, its 4 nearest Te (at first 2.59 Å away) move about 0.05 Å inwards, and its 2 nearest Ta (at first 2.95 Å away) move by under 0.05 Å on average. At a charge of 0, with one unpaired electron, its 4 nearest Te (at first 2.59 Å away) move about 0.1 Å inwards, and its 2 nearest Ta (at first 2.95 Å away) move by under 0.05 Å on average.", "At a charge of 0 a carrier has a wide orbital, which in so small a cell gains up to 0.11 eV too much by exchange with itself, so it may be bound that much less."]}, "run_times": {"this_property": ["Our DFT code, r²SCAN single point, 2 runs (8 atoms): 6 s (54 k-points) and 14 s (256 k-points) on 4 vCPUs.", "Our DFT code, r²SCAN single point with band energies, 3 runs (8 atoms): from 7 s (5×5×5 k-mesh, bands at 4 k-points) to 19 s (54 k-points, bands at 29 k-points) on 4 vCPUs, summing to 38 s.", "Our DFT code, HSE06 single point with band energies (8 atoms, 5×5×5 k-mesh, bands at 6 k-points): 1.9 min on 16 vCPUs (Intel Xeon).", "Our DFT code, r²SCAN DFPT Γ-point phonons, permittivity and Born charges with their ground state (8 atoms, 5×5×5 k-mesh, further k-points of its own for the field's response): 22 s on 16 vCPUs (AMD EPYC).", "pydefect, finite-size charge corrections, 9 runs: 2 to 3 s each on 4 vCPUs, summing to 19 s.", "Its runs, timed or not, include those on the perfect crystal, and the semilocal search for the defect's structures."]}}